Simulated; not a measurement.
{"formula": "Sr2NiIrO6", "space_group": "P2_1/c", "property": "vacancy", "of": {"defect": "O vacancy", "site": ["O", "4e", 0.2084, 0.0036, 0.2575], "charge": 0}, "method": {"name": "r²SCAN+U (U = 2.4 eV on Ni) supercell, relaxed in a fixed cell", "program": "dft", "known_error": ""}, "notes": ["It is in an antiferromagnetic supercell of 120 atoms that repeats every 9.7 Å.", "With a U, the energy of elemental O has a shift that is fitted to measured formation enthalpies.", "In the compound the chemical potential of O is at most its element's, and wherever it is lower, the vacancy costs less by as much.", "Only the neutral defect was calculated, though in a crystal with a gap a charged one may cost less.", "An element's sites are numbered in the order in which the structure lists them.", "The values leave out spin–orbit coupling.", "The remaining notes are on the crystal's structure and ground state.", "With spin–orbit coupling a gap in r²SCAN+U is usually too narrow, so it needn't be nearer the real one than the gap without.", "The magnetic orders were compared without spin–orbit coupling, which is strong on Ir, and can change which is lowest.", "r²SCAN+U can choose the wrong magnetic order, or give one to a crystal that really has none."], "caution": "Some of these results are doubtful; see the notes after them.", "values": {"formation_energy_with_its_atom_put_in_its_element_eV": 3.36, "element_as": "O₂'s fitted energy", "change_of_net_moment_muB": null}, "structure": {"cell": {"a": 5.58, "b": 5.548, "c": 9.641, "beta": 125.27}, "sites": [["Sr", "4e", 0.2525, 0.019, 0.7497], ["Ni", "2a", 0, 0, 0], ["Ir", "2d", 0.5, 0, 0.5], ["O", "4e", 0.2084, 0.0036, 0.2575], ["O", "4e", 0.2591, 0.7177, 0.0263], ["O", "4e", 0.3098, 0.2307, 0.0257]], "relaxed_in": "r²SCAN+U (U = 2.4 eV on Ni)", "starting_structure": "a calculated one from the Alexandria database"}, "ground_state": {"method": "r²SCAN+U", "program": "dft", "energy_above_hull_meV_per_atom": 0, "magnetic_order": "antiferromagnetic"}, "notes_on_the_results": {"notes": ["Of the sites that DFT relaxed, the cheapest is O1.", "Relaxing moves the nearest atoms: 1 Ir by 0.15 Å outwards; 1 Ni by 0.13 Å outwards.", "It has a net moment of 0.72 μB. This cell's electrons don't divide between the spins in whole numbers, as a lone defect's would, so its moment is unsure. The crystal's gap in r²SCAN+U is 0.87 eV, and the vacancy leaves 1.0 electrons in it, about 0.4 eV above the valence band, and 1.0 electrons in the conduction band or near it. Further filled levels lie up to about 0.2 eV above the valence band. Electrons or holes crowd the band of so small a cell, and an estimate of that, 0.02 eV, has been taken off the energy. Even so, the vacancy's energy can lie 0.5 eV from a lone one's.", "Taken as a simple anion's, the vacancy frees two electrons. A U can hold them on single atoms, so relaxations were started with them on chosen atoms, and with none chosen. In the lowest, no single atom with a U takes up much of them. Every start ended in that state. Other placements may be lower.", "A learned potential (PET-OMat) gave DFT its first guesses, and found no other low minimum by pushing the atoms around this vacancy. Also relaxed: O2, 0.02 eV higher (its largest move is O's 0.43 Å and its highest filled level lies about 0.9 eV above the valence band); another O2, 0.02 eV higher (its largest move is O's 0.41 Å and its highest filled level lies about 0.8 eV above the valence band); O3, 0.07 eV higher (its largest move is O's 0.39 Å and its highest filled level lies about 0.9 eV above the valence band); another O1, 0.07 eV higher; another O3, 0.08 eV higher.", "The remaining notes are on the crystal's structure and ground state.", "In its magnetic order, a distortion shifts atoms by up to 0.02 Å, which is averaged out in the structure that is given.", "The ground state's band edges weren't searched for again with spin–orbit coupling, so its gap with that may be too wide.", "The crystal has moments on Ir, which has no U, and in our tests on such compounds the gap in r²SCAN+U was typically a third of HSE06's."]}, "run_times": {"this_property": ["The learned potential PET-OMat, relaxations of a supercell with a vacancy (119 atoms, 6 defect positions): 3.1 min on 16 vCPUs (AMD EPYC).", "r²SCAN+U relaxation in a fixed cell, 19 runs (8 k-points, spin-polarised): from 3.5 min (119 atoms, 6 steps) to 7.7 min (119 atoms, 11 steps) on 16 vCPUs, summing to 1.9 h.", "r²SCAN+U single point, 8 runs (spin-polarised): from 18 s (40 atoms, 24 k-points) to 11 min (119 atoms, 36 k-points) on 16 vCPUs, summing to 57 min.", "Together these used 46 vCPU-hours.", "Its runs, timed or not, include those on the perfect crystal, but not any shared ones behind its element's energy."]}}